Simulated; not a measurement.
{"formula": "Ca2Ti3O8", "space_group": "C2/m", "property": "point defect", "of": {"defect": "N on O's site", "site": ["O", "4i", 0.0994, 0, 0.4054]}, "method": {"name": "HSE06 supercell at one k-point, with the atoms held where r²SCAN left them after a search in PBEsol, and corrected for its size", "program": "VASP 6.6.1, with our DFT code for the band gap and the permittivities, and pydefect 0.10.1 for the correction", "known_error": "Only two deep acceptors' levels were checked, which were 0.06 and 0.13 eV deeper than measured."}, "notes": ["In such a compound of Ti, HSE06's gap may be too wide as well as too narrow, and the levels' depths err with it.", "The remaining notes are on the crystal's structure and ground state.", "In a wide-gap oxide of Ti, V, Nb, Ta, Mo or W, the gap in r²SCAN is typically 0 to 15% below the measured edge of absorption, by our tests."], "caution": "Some of these results are doubtful; see the notes after them.", "values": {"host_band_gap_eV": 4.42, "stable_charges": [3, -1], "further_charges_may_be_stable": true, "transition_levels": [{"charges": "+3/-1", "above_valence_band_eV": 1.81, "below_conduction_band_eV": 2.61}]}, "structure": {"cell": {"a": 11.134, "b": 6.07, "c": 5.05, "beta": 110.51}, "sites": [["Ca", "4i", 0.2747, 0, 0.8382], ["Ti", "2a", 0, 0, 0], ["Ti", "4h", 0, 0.2662, 0.5], ["O", "4i", 0.0994, 0, 0.4054], ["O", "4i", 0.3965, 0, 0.548], ["O", "8j", 0.1037, 0.2201, 0.8933]], "relaxed_in": "r²SCAN", "starting_structure": "a calculated one from the Materials Project"}, "ground_state": {"method": "r²SCAN", "program": "our DFT code", "energy_above_hull_meV_per_atom": 9, "magnetic_order": "none"}, "notes_on_the_results": {"notes": ["Charges from +3 to −1 were calculated, in a supercell of 78 atoms whose images lie 10.1 Å apart. There, at one mean-value k-point, away from Γ, VASP relaxed 18 defect structures with PBEsol, and then, with r²SCAN, the best at each charge that the defect held. A relaxation stops, often at its first step in the second functional, once it is predicted to gain under 4 meV more in the first or 8 meV in the second, and that gain is counted. One that runs out of steps may have up to 50 meV left. The size correction (after Kumagai and Oba) uses a static permittivity of 11 to 65 by axis. Of three sites it is on the one that is lowest at a charge of −1, by 0.10 and 0.38 eV in PBEsol. Its other charges were started only there, and on another site its levels may differ.", "VASP then ran HSE06 on five of the defect's structures and on the perfect cell, with the atoms held. Those are the states that were stable in r²SCAN or might become so, and the hybrid hasn't tested any other charge. The valence-band top is the perfect cell's highest level, moved by r²SCAN's step from its k-point to the true top, and the gap of 4.4 eV is HSE06's by our DFT code.", "As the Fermi level rises through the gap, the defect's charge goes from +3 to −1. (+3/−1) lies 1.81 eV above the valence-band top and 2.61 eV below the conduction-band bottom. It takes more than one electron at once (negative U), and there the charge +2 lies 0.10 eV higher, +1 lies 0.46 eV higher and 0 lies 0.27 eV higher.", "Counting from the valence-band top, the study from r²SCAN's energies, in the same gap, has (+3/−1) at 1.62 eV.", "At a charge of −1, it has 3 Ti at 1.91 to 2.01 Å and 1 Ca at 2.40 Å, where O had 3 Ti at 1.96 to 2.11 Å and 1 Ca at 2.37 Å. At a charge of +3, it has 2 O at 1.41 to 1.49 Å and 2 Ti at 1.92 to 2.16 Å, where O had 3 Ti at 1.96 to 2.11 Å and 1 Ca at 2.37 Å (of which 1 Ca is now 3.62 Å away and 1 Ti is now 3.47 Å away), and lies 1.4 Å off the site.", "No charge more positive than +3 was calculated, though it may reach one, so a level may be missing. Only the nearest neighbours are listed, so longer bonds may be left out."]}, "run_times": {"this_property": ["Our DFT code, r²SCAN single point (13 atoms, 60 k-points): 7 s on 4 vCPUs (Intel Xeon 6975P-C).", "Our DFT code, HSE06 single point with band energies (13 atoms, 32 k-points, bands at 7 k-points): 51 s on 16 vCPUs (AMD EPYC).", "Our DFT code, r²SCAN single point with band energies (13 atoms, 135 k-points, bands at 4 k-points): 11 s on 4 vCPUs (AMD EPYC).", "Our DFT code, r²SCAN DFPT Γ-point phonons, permittivity and Born charges with their ground state (13 atoms, 60 k-points, further k-points of its own for the field's response): 38 s on 4 vCPUs (AMD EPYC 9R45).", "pydefect, finite-size charge corrections, 23 runs: 2 to 3 s each on 4 vCPUs (AMD EPYC), summing to 61 s.", "Its runs, timed or not, include those on the perfect crystal, and the semilocal search for the defect's structures."]}}